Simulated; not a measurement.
{"formula": "Gd2Sc2Tl2O", "space_group": "I4/mmm", "property": "electric field gradients and quadrupole couplings", "method": {"name": "r²SCAN", "program": "dft", "known_error": "In our tests on 74 crystals, none a known magnet or with a U, 83 quadrupole couplings lay typically 10% from the measured ones, but small ones can be far off, and in four salts with nearly degenerate d orbitals Fe's Mössbauer splittings were mostly 1.6 to 3 times too large."}, "notes": ["The gradients are for atoms at rest. Vzz is the tensor's principal value of largest size. A coupling is the size of eQVzz/h, for the isotope's tabulated quadrupole moment Q (Stone, IAEA, INDC(NDS)-0833, 2021).", "Spin–orbit coupling is left out, which can move the gradients at and beside Gd and Tl. In our tests it moved some heavy elements' by next to nothing, and Bi's in Bi₂Se₃ by over half.", "The gradient at Gd is less sure than the known error says: in our tests on three metals, Gd's was 0.4 to 1.6 times the measured one.", "We haven't compared a gradient at Tl with measurement, so the known error doesn't cover it.", "The remaining notes are on the crystal's structure and ground state.", "r²SCAN can choose the wrong magnetic order in a metal."], "caution": "Some of these results are doubtful; see the notes after them.", "structure": {"cell": {"a": 4.44, "c": 16.108}, "sites": [["Gd", "4e", 0, 0, 0.1665], ["Sc", "4c", 0, 0.5, 0], ["Tl", "4e", 0, 0, 0.3678], ["O", "2a", 0, 0, 0]], "relaxed_in": "r²SCAN", "starting_structure": "a guess, made by putting other elements into another crystal's structure, and relaxing or resizing it with learned potentials"}, "values": {"sites": {"Gd": {"Vzz_1e21_V_per_m2": 5.75, "asymmetry": 0.19, "isotope": "155Gd", "quadrupole_coupling_size_MHz": 177, "highest_NQR_line_MHz": 88.8}, "Sc": {"Vzz_1e21_V_per_m2": -1.63, "asymmetry": 0.43, "Vzz_axis": "at right angles to c (towards a neighbouring O)", "isotope": "45Sc", "quadrupole_coupling_size_MHz": 8.69, "highest_NQR_line_MHz": 1.83}, "Tl": {"Vzz_1e21_V_per_m2": 0.75, "asymmetry": 0.33}, "O": {"Vzz_1e21_V_per_m2": 1.67, "asymmetry": 0.02, "isotope": "17O", "quadrupole_coupling_size_MHz": 1.03, "highest_NQR_line_MHz": 0.309}}}, "ground_state": {"method": "r²SCAN", "program": "dft", "energy_above_hull_meV_per_atom": 0, "magnetic_order": "antiferromagnetic"}, "notes_on_the_results": {"notes": ["At Gd, Tl and O, a coarser mesh of k-points may change the gradient by up to a quarter, or by 0.04 × 10²¹ V/m² where it is small.", "The gradients are those of the magnetic state, whose order, uneven filling of the orbitals or slight distortion can give a site a gradient or an asymmetry that the structure's symmetry forbids. Where it makes a site's atoms differ, the largest is given. Vzz runs from −1.63 to −1.45 at Sc. An NQR line leaves out the hyperfine field of that order, which would split it."]}, "run_times": {"this_property": ["r²SCAN single point with electric field gradients, 2 runs (28 atoms, spin-polarised): 39 s (80 k-points) and 1.8 min (160 k-points) on 16 vCPUs."]}}